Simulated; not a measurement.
{"formula": "Li2ZnGeS4", "space_group": "Pna2_1", "property": "effective masses", "method": {"name": "r²SCAN without spin–orbit coupling or phonons, as the bare bands' conductivity masses, averaged over each edge's carriers at 300 K", "program": "The DFT code and BoltzTraP2 26.3.1", "known_error": "In our tests against HSE06 with spin–orbit coupling, r²SCAN's mean masses were 8% off for the electrons of 12 semiconductors and 13% off for the holes of nine, which were mostly too light."}, "notes": ["A carrier's mass is the harmonic mean over directions.", "The distance to the next band is the least at one k-point, among the states within 0.1 eV of the edge.", "Coordinates of k are in the reciprocal axes of the conventional cell.", "The remaining notes are on the crystal's structure and ground state.", "The gap in r²SCAN is typically 20 to 30% too narrow, by our tests."], "caution": "Some of these results are doubtful; see the notes after them.", "structure": {"cell": {"a": 13.083, "b": 7.849, "c": 6.243}, "sites": [["Li", "4a", 0.0783, 0.2416, 0], ["Li", "4a", 0.1621, 0.9933, 0.4946], ["Zn", "4a", 0.1621, 0.4862, 0.4945], ["Ge", "4a", 0.0889, 0.7363, 0.9942], ["S", "4a", 0.0718, 0.2461, 0.6077], ["S", "4a", 0.0945, 0.7346, 0.6381], ["S", "4a", 0.1644, 0.5041, 0.1191], ["S", "4a", 0.1666, 0.9719, 0.108]], "relaxed_in": "r²SCAN", "starting_structure": "a measured one from the Crystallography Open Database"}, "values": {"electron_mass_mₑ": 1.1, "electron_masses_by_direction_mₑ": {"along b": 0.66, "along c": 1.4, "along a": 2.3}, "electron_density_of_states_mass_mₑ": 3.6, "effective_density_of_conduction_states_at_300_K_per_cm3": 1.7e+20, "conduction_bottom_at": "Γ", "distance_to_the_next_conduction_band_eV": 0.0, "hole_mass_mₑ": 1.4, "hole_masses_by_direction_mₑ": {"along a": 0.78, "along b": 2.1, "along c": 2.6}, "hole_density_of_states_mass_mₑ": 1.6, "effective_density_of_valence_states_at_300_K_per_cm3": 5.1e+19, "valence_top_at": "Γ", "distance_to_the_next_valence_band_eV": 0.01}, "ground_state": {"method": "r²SCAN", "program": "dft", "energy_above_hull_meV_per_atom": 0, "magnetic_order": "none"}, "notes_on_the_results": {"notes": ["With spin–orbit coupling the conduction bottom is at a point near k = (0, 0, 0.38), so the electrons' masses may differ from these."]}, "run_times": {"this_property": ["r²SCAN single point with band energies, 6 runs (32 atoms, 18 k-points): from 15 s (bands at 24 k-points) to 1.8 min (bands at 320 k-points) on 16 vCPUs (AMD EPYC), summing to 7.2 min.", "r²SCAN single point with band energies (32 atoms, 18 k-points, bands at 1 k-point): 22 s on 4 vCPUs (AMD EPYC).", "BoltzTraP2, band interpolation and Boltzmann transport (32 atoms, 13 bands, 633 irreducible k-points): 15 s on 4 vCPUs (AMD EPYC).", "Together these used 2.0 vCPU-hours."]}}